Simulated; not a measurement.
{"formula": "Ca3EuMn2O8", "space_group": "P4mm", "property": "Mössbauer parameters", "of": {"nucleus": "151Eu"}, "method": {"name": "r²SCAN", "program": "dft", "known_error": "In our tests its isomer shifts missed 26 measured ones by 1.3 mm/s on average, of a range of 14."}, "notes": ["The parameters are for atoms at rest. Velocities are for the γ ray of 21.54 keV. They are calculated without the U, on the structure and in the magnetic order that r²SCAN+U gave. The coupling is eQVzz, for the ground level's tabulated quadrupole moment Q of +903 mb (Stone, IAEA, INDC(NDS)-0833, 2021).", "The isomer shift is against EuF₃, from the density at the nucleus by a straight line that is fitted to the measured shifts of 26 sites. It spreads the shifts of Eu(II) about half as widely again as they are measured. For Eu(III) it has held only in oxides and a fluoride. Beside Cl and Br, r²SCAN left that ion partly divalent, and its shift 4 mm/s too low. We haven't compared this nucleus's calculated couplings with measured ones.", "Spin–orbit coupling is left out, which can move the gradients at and beside Eu. In our tests it moved some heavy elements' by next to nothing, and Bi's in Bi₂Se₃ by over half.", "The gradients are those of the magnetic state, whose order, uneven filling of the orbitals or slight distortion can give a site a gradient or an asymmetry that the structure's symmetry forbids.", "In a metal, Eu that is really trivalent or of intermediate valence can come out too nearly divalent, with a shift that is several mm/s too low.", "The remaining notes are on the crystal's structure and ground state.", "r²SCAN puts Eu's filled 4f levels too high, which narrows the gap of a compound of divalent Eu or closes it, and its volume can be 5% too small. It also binds trivalent Eu too weakly, by about 0.6 eV for each Eu atom beyond its usual error, in our test against measurement.", "r²SCAN+U can choose the wrong magnetic order, or give one to a crystal that really has none."], "caution": "The crystal's structure or ground state is in some doubt; see the notes after the results.", "structure": {"cell": {"a": 3.764, "c": 11.802}, "sites": [["Ca", "1a", 0, 0, 0], ["Ca", "1a", 0, 0, 0.2801], ["Ca", "1b", 0.5, 0.5, 0.49], ["Eu", "1b", 0.5, 0.5, 0.7822], ["Mn", "1a", 0, 0, 0.6322], ["Mn", "1b", 0.5, 0.5, 0.14], ["O", "1a", 0, 0, 0.4723], ["O", "1a", 0, 0, 0.803], ["O", "1b", 0.5, 0.5, 0.301], ["O", "1b", 0.5, 0.5, 0.9739], ["O", "2c", 0.5, 0, 0.1376], ["O", "2c", 0.5, 0, 0.638]], "relaxed_in": "r²SCAN+U (U = 1.7 eV on Mn)", "starting_structure": "a calculated one, made by putting other elements into a structure from the Materials Project or the Crystallography Open Database and relaxing it with the learned potential PET-OMat"}, "values": {"sites": {"Eu": {"isomer_shift_mm_per_s": -4.9, "quadrupole_coupling_mm_per_s": null}}}, "ground_state": {"method": "r²SCAN+U", "program": "dft", "energy_above_hull_meV_per_atom": 15, "magnetic_order": "ferrimagnetic", "kind_of_order_is_decided_in_this_method": false}, "notes_on_the_results": {"notes": ["At Eu the calculation gives a quadrupole coupling eQVzz of −18.48 mm/s, from Vzz = −14.7 along c (towards a neighbouring O) and η = 0.12 (a coarser mesh of k-points changes it by 1.95 mm/s), with Vzz in 10²¹ V/m².", "No quadrupole coupling is given as a value, since the f shell isn't half full, and this calculation can't be relied on for which of its orbitals are filled.", "No hyperfine field is given, since in our tests at Eu and Gd its contact part was 3 to 8 times the whole measured field.", "The remaining notes are on the crystal's structure and ground state.", "Its Eu has a moment of about 6 μB, which marks it as trivalent, or nearly so. The real trivalent ion has no moment in its ground state, since its orbital moment, which is left out here, cancels its spin. r²SCAN+U also puts its one empty majority-spin 4f level at or just above the Fermi level, which closes any real gap or makes it far too narrow.", "The magnetic order is undecided, since the lowest states are too close to rank with confidence.", "The electrons with a U may settle in several states, and this is the lowest that a search found in this cell.", "The crystal comes out as a metal with its U, which suits insulators: a U favours moments, and an order of charges or orbitals that would open a gap can be missed."]}, "run_times": {"this_property": ["r²SCAN single point (14 atoms, 50 k-points, spin-polarised): 90 s on 4 vCPUs (Intel Xeon).", "r²SCAN single point (14 atoms, 540 k-points, spin-polarised): 78 s on 16 vCPUs (Intel Xeon).", "r²SCAN single point with electric field gradients, 2 runs (14 atoms, spin-polarised): 2.7 min (540 k-points) and 4.7 min (1,144 k-points) on 16 vCPUs (Intel Xeon).", "Together these used 2.4 vCPU-hours."]}}